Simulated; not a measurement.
{"series": "Responses to fields and strains: Fluorite oxides with 2 Sn on cation sites and 1 uncompensated anion vacancy, in a cell of 32 formula units, stress-free", "what_changes": "the host", "about": "These values are gathered from the members' own records, and the series may have further members that aren't given here. A pair of members is compared in the methods that have both. The methods disagree on it if two put it in opposite orders, each by more than any stated margin, and it's otherwise too close to tell if one is within that margin. Signs are counted likewise. A percentage is null where the mean size is within the margin. Agreement between methods doesn't show that they're right.", "quantities": [{"quantity": "the polar phase's mean static permittivity", "methods_and_checks": ["DFT, for one domain at 0 K, from structures that the learned potential PET-MAD proposed. Each functional has its own relaxations. Against measurements, the static permittivity of stress-free cells in r²SCAN+rVV10 had errors of −31 to +145% (8 values) in HfO2 and its alloys and −11 to +27% (6 values) in ZrO2 and its alloys."], "members": [{"member": "Hf0.5Zr0.5O2", "r²SCAN+rVV10": 23.3, "r²SCAN": 24.2, "PBEsol": 24.7, "LDA": 23.3, "HSE06": 23.4}, {"member": "HfO2", "r²SCAN+rVV10": 21.4, "r²SCAN": 22.2, "PBEsol": 22.8, "LDA": 21.6, "HSE06": 21.5}, {"member": "ZrO2", "r²SCAN+rVV10": 25.6, "r²SCAN": 26.5, "PBEsol": 27.0, "LDA": 25.2, "HSE06": 25.5}], "agreement": {"margin": 0.3, "all methods": {"on_each_member's_sign": {"agree": 3, "disagree": 0}, "on_each_pair's_order": {"agree": 3, "disagree": 0}}, "r²SCAN against r²SCAN+rVV10": {"on_each_member's_sign": {"agree": 3, "disagree": 0}, "on_each_pair's_order": {"agree": 3, "disagree": 0}, "mean_difference": 0.867, "mean_absolute_difference_as_percent_of_the_mean_size": 3.7, "mean_absolute_difference_in_changes_between_members_as_percent_of_their_mean_size": 2.4}, "PBEsol against r²SCAN+rVV10": {"on_each_member's_sign": {"agree": 3, "disagree": 0}, "on_each_pair's_order": {"agree": 3, "disagree": 0}, "mean_difference": 1.4, "mean_absolute_difference_as_percent_of_the_mean_size": 6.0, "mean_absolute_difference_in_changes_between_members_as_percent_of_their_mean_size": 0.0}, "LDA against r²SCAN+rVV10": {"on_each_member's_sign": {"agree": 3, "disagree": 0}, "on_each_pair's_order": {"agree": 3, "disagree": 0}, "mean_difference": -0.0667, "mean_absolute_difference_as_percent_of_the_mean_size": 0.9, "mean_absolute_difference_in_changes_between_members_as_percent_of_their_mean_size": 14.3}, "HSE06 against r²SCAN+rVV10": {"on_each_member's_sign": {"agree": 3, "disagree": 0}, "on_each_pair's_order": {"agree": 3, "disagree": 0}, "mean_difference": 0.0333, "mean_absolute_difference_as_percent_of_the_mean_size": 0.4, "mean_absolute_difference_in_changes_between_members_as_percent_of_their_mean_size": 4.8}}}, {"quantity": "the polar phase's e33, in C/m²", "methods_and_checks": ["DFT, for one domain at 0 K, from structures that the learned potential PET-MAD proposed. Each functional has its own relaxations. Signs are for an axis along the polarisation, as counted from the fluorite structure. This quantity wasn't checked against measurements in HfO2 or ZrO2."], "members": [{"member": "Hf0.5Zr0.5O2", "r²SCAN+rVV10": -1.51, "r²SCAN": -1.4, "PBEsol": -1.41, "LDA": -1.57, "HSE06": -1.39}, {"member": "HfO2", "r²SCAN+rVV10": -1.38, "r²SCAN": -1.3, "PBEsol": -1.31, "LDA": -1.43, "HSE06": -1.36}, {"member": "ZrO2", "r²SCAN+rVV10": -1.67, "r²SCAN": -1.49, "PBEsol": -1.54, "LDA": -1.75, "HSE06": -1.37}], "agreement": {"margin": 0.015, "all methods": {"on_each_member's_sign": {"agree": 3, "disagree": 0}, "on_each_pair's_order": {"agree": 1, "disagree": 1, "too_close_to_tell": 1}}, "r²SCAN against r²SCAN+rVV10": {"on_each_member's_sign": {"agree": 3, "disagree": 0}, "on_each_pair's_order": {"agree": 3, "disagree": 0}, "mean_difference": 0.123, "mean_absolute_difference_as_percent_of_the_mean_size": 8.1, "mean_absolute_difference_in_changes_between_members_as_percent_of_their_mean_size": 34.5}, "PBEsol against r²SCAN+rVV10": {"on_each_member's_sign": {"agree": 3, "disagree": 0}, "on_each_pair's_order": {"agree": 3, "disagree": 0}, "mean_difference": 0.1, "mean_absolute_difference_as_percent_of_the_mean_size": 6.6, "mean_absolute_difference_in_changes_between_members_as_percent_of_their_mean_size": 20.7}, "LDA against r²SCAN+rVV10": {"on_each_member's_sign": {"agree": 3, "disagree": 0}, "on_each_pair's_order": {"agree": 3, "disagree": 0}, "mean_difference": -0.0633, "mean_absolute_difference_as_percent_of_the_mean_size": 4.2, "mean_absolute_difference_in_changes_between_members_as_percent_of_their_mean_size": 10.3}, "HSE06 against r²SCAN+rVV10": {"on_each_member's_sign": {"agree": 3, "disagree": 0}, "on_each_pair's_order": {"agree": 1, "disagree": 1, "too_close_to_tell": 1}, "mean_difference": 0.147, "mean_absolute_difference_as_percent_of_the_mean_size": 9.6, "mean_absolute_difference_in_changes_between_members_as_percent_of_their_mean_size": 96.6}}}, {"quantity": "the polar phase's d33 with its plane clamped, in pm/V", "methods_and_checks": ["DFT, for one domain at 0 K, from structures that the learned potential PET-MAD proposed. Each functional has its own relaxations. Signs are for an axis along the polarisation, as counted from the fluorite structure. This quantity wasn't checked against measurements in HfO2 or ZrO2."], "members": [{"member": "Hf0.5Zr0.5O2", "r²SCAN+rVV10": -4.04, "r²SCAN": -3.77, "PBEsol": -3.93, "LDA": -4.25, "HSE06": -3.67}, {"member": "HfO2", "r²SCAN+rVV10": -3.56, "r²SCAN": -3.35, "PBEsol": -3.54, "LDA": -3.73, "HSE06": -3.5}, {"member": "ZrO2", "r²SCAN+rVV10": -4.7, "r²SCAN": -4.19, "PBEsol": -4.5, "LDA": -4.92, "HSE06": -3.7}], "agreement": {"margin": 0.05, "all methods": {"on_each_member's_sign": {"agree": 3, "disagree": 0}, "on_each_pair's_order": {"agree": 2, "disagree": 0, "too_close_to_tell": 1}}, "r²SCAN against r²SCAN+rVV10": {"on_each_member's_sign": {"agree": 3, "disagree": 0}, "on_each_pair's_order": {"agree": 3, "disagree": 0}, "mean_difference": 0.33, "mean_absolute_difference_as_percent_of_the_mean_size": 8.0, "mean_absolute_difference_in_changes_between_members_as_percent_of_their_mean_size": 26.3}, "PBEsol against r²SCAN+rVV10": {"on_each_member's_sign": {"agree": 3, "disagree": 0}, "on_each_pair's_order": {"agree": 3, "disagree": 0}, "mean_difference": 0.11, "mean_absolute_difference_as_percent_of_the_mean_size": 2.7, "mean_absolute_difference_in_changes_between_members_as_percent_of_their_mean_size": 15.8}, "LDA against r²SCAN+rVV10": {"on_each_member's_sign": {"agree": 3, "disagree": 0}, "on_each_pair's_order": {"agree": 3, "disagree": 0}, "mean_difference": -0.2, "mean_absolute_difference_as_percent_of_the_mean_size": 4.9, "mean_absolute_difference_in_changes_between_members_as_percent_of_their_mean_size": 4.4}, "HSE06 against r²SCAN+rVV10": {"on_each_member's_sign": {"agree": 3, "disagree": 0}, "on_each_pair's_order": {"agree": 2, "disagree": 0, "too_close_to_tell": 1}, "mean_difference": 0.477, "mean_absolute_difference_as_percent_of_the_mean_size": 11.6, "mean_absolute_difference_in_changes_between_members_as_percent_of_their_mean_size": 82.5}}}, {"quantity": "the tetragonal phase's mean static permittivity", "methods_and_checks": ["DFT, for one domain at 0 K, from structures that the learned potential PET-MAD proposed. Each functional has its own relaxations. Against measurements, the static permittivity of stress-free cells in r²SCAN+rVV10 had errors of −31 to +145% (8 values) in HfO2 and its alloys and −11 to +27% (6 values) in ZrO2 and its alloys."], "members": [{"member": "Hf0.5Zr0.5O2", "note": "In r²SCAN and HSE06 the tetragonal cell has distorted with the cell's own period, and only 72 to 76% of the Hf and Zr that could have eight bonds keep them. That can halve its permittivity. The other methods are in a less distorted form.", "r²SCAN+rVV10": 56.9, "r²SCAN": 54.1, "PBEsol": 55.7, "LDA": 48.1, "HSE06": 51.9}, {"member": "HfO2", "note": "In every method the tetragonal cell has distorted with the cell's own period, and only 50 to 57% of the Hf and Zr that could have eight bonds keep them. That can halve its permittivity.", "r²SCAN+rVV10": 35.9, "r²SCAN": 41.9, "PBEsol": 37.2, "LDA": 34.2, "HSE06": 38.7}, {"member": "ZrO2", "note": "In HSE06 the tetragonal cell has distorted with the cell's own period, and only 69% of the Hf and Zr that could have eight bonds keep them. That can halve its permittivity. The other methods are in a less distorted form.", "r²SCAN+rVV10": 48.0, "r²SCAN": 53.9, "PBEsol": 51.8, "LDA": 40.9, "HSE06": 38.0}], "agreement": {"margin": 0.5, "all methods": {"on_each_member's_sign": {"agree": 3, "disagree": 0}, "on_each_pair's_order": {"agree": 1, "disagree": 1, "too_close_to_tell": 1}}, "r²SCAN against r²SCAN+rVV10": {"on_each_member's_sign": {"agree": 3, "disagree": 0}, "on_each_pair's_order": {"agree": 2, "disagree": 0, "too_close_to_tell": 1}, "mean_difference": 3.03, "mean_absolute_difference_as_percent_of_the_mean_size": 10.4, "mean_absolute_difference_in_changes_between_members_as_percent_of_their_mean_size": 41.9}, "PBEsol against r²SCAN+rVV10": {"on_each_member's_sign": {"agree": 3, "disagree": 0}, "on_each_pair's_order": {"agree": 3, "disagree": 0}, "mean_difference": 1.3, "mean_absolute_difference_as_percent_of_the_mean_size": 4.5, "mean_absolute_difference_in_changes_between_members_as_percent_of_their_mean_size": 23.8}, "LDA against r²SCAN+rVV10": {"on_each_member's_sign": {"agree": 3, "disagree": 0}, "on_each_pair's_order": {"agree": 3, "disagree": 0}, "mean_difference": -5.87, "mean_absolute_difference_as_percent_of_the_mean_size": 12.5, "mean_absolute_difference_in_changes_between_members_as_percent_of_their_mean_size": 33.8}, "HSE06 against r²SCAN+rVV10": {"on_each_member's_sign": {"agree": 3, "disagree": 0}, "on_each_pair's_order": {"agree": 2, "disagree": 1}, "mean_difference": -4.07, "mean_absolute_difference_as_percent_of_the_mean_size": 12.6, "mean_absolute_difference_in_changes_between_members_as_percent_of_their_mean_size": 61.0}}}, {"quantity": "the monoclinic phase's mean static permittivity", "methods_and_checks": ["DFT, for one domain at 0 K, from structures that the learned potential PET-MAD proposed. Each functional has its own relaxations. Against measurements, the static permittivity of stress-free cells in r²SCAN+rVV10 had errors of −31 to +145% (8 values) in HfO2 and its alloys and −11 to +27% (6 values) in ZrO2 and its alloys."], "members": [{"member": "Hf0.5Zr0.5O2", "r²SCAN+rVV10": 19.2, "r²SCAN": 19.5, "PBEsol": 20.2, "LDA": 19.2, "HSE06": 18.8}, {"member": "HfO2", "r²SCAN+rVV10": 18.5, "r²SCAN": 18.5, "PBEsol": 19.0, "LDA": 18.2, "HSE06": 17.7}, {"member": "ZrO2", "r²SCAN+rVV10": 20.4, "r²SCAN": 20.7, "PBEsol": 21.4, "LDA": 20.3, "HSE06": 19.9}], "agreement": {"margin": 0.2, "all methods": {"on_each_member's_sign": {"agree": 3, "disagree": 0}, "on_each_pair's_order": {"agree": 3, "disagree": 0}}, "r²SCAN against r²SCAN+rVV10": {"on_each_member's_sign": {"agree": 3, "disagree": 0}, "on_each_pair's_order": {"agree": 3, "disagree": 0}, "mean_difference": 0.2, "mean_absolute_difference_as_percent_of_the_mean_size": 1.0, "mean_absolute_difference_in_changes_between_members_as_percent_of_their_mean_size": 15.8}, "PBEsol against r²SCAN+rVV10": {"on_each_member's_sign": {"agree": 3, "disagree": 0}, "on_each_pair's_order": {"agree": 3, "disagree": 0}, "mean_difference": 0.833, "mean_absolute_difference_as_percent_of_the_mean_size": 4.3, "mean_absolute_difference_in_changes_between_members_as_percent_of_their_mean_size": 26.3}, "LDA against r²SCAN+rVV10": {"on_each_member's_sign": {"agree": 3, "disagree": 0}, "on_each_pair's_order": {"agree": 3, "disagree": 0}, "mean_difference": -0.133, "mean_absolute_difference_as_percent_of_the_mean_size": 0.7, "mean_absolute_difference_in_changes_between_members_as_percent_of_their_mean_size": 15.8}, "HSE06 against r²SCAN+rVV10": {"on_each_member's_sign": {"agree": 3, "disagree": 0}, "on_each_pair's_order": {"agree": 3, "disagree": 0}, "mean_difference": -0.567, "mean_absolute_difference_as_percent_of_the_mean_size": 2.9, "mean_absolute_difference_in_changes_between_members_as_percent_of_their_mean_size": 21.1}}}]}